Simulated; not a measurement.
{"formula": "YScAg2", "space_group": "Fm-3m", "property": "optical response and colour of a metal", "method": {"name": "r²SCAN", "program": "dft", "known_error": "In our tests on 21 metals, its reflectance near 633 nm missed the measured one by 4 percentage points in the median, but by 19 to 28 in copper, TiN and AuAl₂, and in an earlier test by 38 in VN."}, "notes": ["The spectrum is that of independent particles, without local fields or spin–orbit coupling. The free electrons' damping isn't calculated, but taken as 0.1 eV. The transitions between bands are smeared by 0.1 eV, and their lifetimes, which would smooth peaks and dips, are left out.", "A reflectance is a flat surface's at normal incidence, and the colour is that of its mirror reflection in daylight. They and ε are means over polarisations. The film is free-standing and has that mean ε, and the sunlight is AM1.5G. The sphere is far smaller than the wavelength, and a value for a range is a mean over photon energy. The dip is the lowest clear local minimum from 390 to 750 nm, and its place is only rough.", "r²SCAN puts the filled d bands of Ag too high, so any transitions from them begin too low, in a true metal by some tenths of an eV.", "The lowest plasmon is taken as the first energy at which ε₁ rises through zero with an ε₂ under 2, or under 5 if that zero is sharp. The strongest peak of energy loss can lie far higher. Over 8 eV ε₁ often grazes zero, so the plasmon can be many eV wide, and another zero could have counted. Its energy hasn't been tested against measurement."], "caution": "The crystal's structure or ground state is in some doubt; see the notes after the results.", "structure": {"cell": {"a": 7.053}, "sites": [["Y", "4a", 0, 0, 0], ["Sc", "4b", 0.5, 0.5, 0.5], ["Ag", "8c", 0.25, 0.25, 0.25]], "relaxed_in": "r²SCAN", "starting_structure": "a calculated one from the Alexandria database"}, "values": {"unscreened_plasma_energy_of_free_electrons_eV": 4.85, "lowest_plasmon_eV": 11.38, "interband_onset_eV": null, "reflectance_percent": {"450 nm": 25, "550 nm": 47, "633 nm": 54, "650 nm": 57}, "permittivity_at_633_nm": {"ε1": -4.5, "ε2": 7.1}, "dip_in_reflectance": {"wavelength_nm": 440, "reflectance_percent": 24}, "interband_ε2": {"0.5 eV": 76, "0.75 eV": 40, "1 eV": 13, "1.25 eV": 8.9, "1.5 eV": 8.9, "2 eV": 6.8, "3 eV": 5.6, "5 eV": 5.7}, "plasmonic_quality_−ε1/ε2_at_633_nm": 0.63, "colour_CIELAB": {"L*": 73, "a*": 0, "b*": 24, "C*": 24}, "sunlight_absorbed_by_an_opaque_piece_percent": 39, "daylight_through_a_10_nm_film_percent": 53, "absorption_of_a_small_sphere_in_water_um2_per_um3": {"400 to 700 nm": 32, "700 to 1350 nm": 8.2}, "mean_interband_ε2_from_800_to_2500_nm": 26}, "ground_state": {"method": "r²SCAN", "program": "dft", "energy_above_hull_meV_per_atom": 18, "magnetic_order": "none"}, "notes_on_the_results": {"notes": ["The mean ε₁ first rises through zero at 2.63 eV, but with an ε₂ of 4.7 that is too damped to count as a plasmon. With such a loss a zero counts only if its width is under a fifth of its energy, and this one's width is 1.08 eV. The lowest zero that is sharp, or has little loss, is the plasmon at 11.38 eV.", "Up to 8 eV, the mean ε₂ of the transitions between bands has local peaks of 7.8 at 3.5 eV and 9.9 at 5.7 eV. It is already over 1 at 0.3 eV, the lowest energy that is looked at, so no onset is given. A clear window, in which it stays under 1 just above the plasmon, is looked for only where the plasmon lies under 5 eV.", "Between 0.5 and 5 eV, a small sphere of it in water absorbs with its most prominent peak at 4.43 eV, where its cross-section for each volume is 60 μm² per μm³ and ε is 0.24 + 5.1i. The sphere's plasmon needs ε₁ near −3.5 and a small ε₂.", "The remaining notes are on the crystal's structure and ground state.", "Another structure of this formula, one from Alexandria in space group P4/mmm, lies 10 meV per atom below the crystal."]}, "run_times": {"this_property": ["r²SCAN single point with independent-particle optics (4 atoms, 9×9×9 k-mesh, 67 bands, k·p interpolation between the k-points): 29 s on 4 vCPUs (Intel Xeon)."]}}